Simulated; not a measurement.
{"formula": "LiSm2FeO6", "space_group": "R-3", "property": "Bader charges", "method": {"name": "r²SCAN+U (U = 2.5 eV on Fe), with Bader's analysis of the density", "program": "our DFT code", "known_error": "In our tests on ten compounds of lanthanides with 4f in the core, our DFT code's charge on the lanthanide was 0.03 to 0.08 e higher than VASP's, and no other element's differed by more."}, "notes": ["A Bader charge is not an oxidation state: in a salt it's usually smaller, and in an alloy it also counts how the atoms share the space.", "Our own script averages the atoms' charges, and gives any maximum of the density on a bond between two like atoms of a non-metal or metalloid to those atoms.", "The remaining notes are on the crystal's structure and ground state.", "Sm is calculated as trivalent, with its 4f electrons held in the core, so their moment and levels are left out. Its PAW file is pslibrary's, regenerated with an added f projector that was set by agreement with VASP.", "Sm's empty 4f level may really lie below the conduction band, and narrow the gap.", "In our tests on oxides, the gap in r²SCAN with a U missed measured ones by 0.5 eV on average, and was about as often too wide as too narrow.", "r²SCAN+U can choose the wrong magnetic order, or give one to a crystal that really has none."], "values": {"mean_charges_e": {"Li": 0.9, "Sm": 2.21, "Fe": 1.99, "O": -1.22}, "mean_basin_volumes_Å3": {"Li": 2.6, "Sm": 14.6, "Fe": 5.9, "O": 11.5}}, "structure": {"cell": {"a": 5.408, "c": 12.647}, "sites": [["Li", "3a", 0, 0, 0], ["Sm", "6c", 0, 0, 0.2503], ["Fe", "3b", 0, 0, 0.5], ["O", "18f", 0.0192, 0.439, 0.2489]], "relaxed_in": "r²SCAN+U (U = 2.5 eV on Fe)", "starting_structure": "a guess, made by putting other elements into another crystal's structure, and relaxing or resizing it with learned potentials"}, "ground_state": {"method": "r²SCAN+U", "program": "our DFT code", "energy_above_hull_meV_per_atom": 8, "magnetic_order_without_4f_moments": "antiferromagnetic"}, "run_times": {"this_property": ["Our DFT code, r²SCAN+U single point with Bader charges (20 atoms, 216 k-points, spin-polarised): 48 s on 16 vCPUs (AMD EPYC)."]}}